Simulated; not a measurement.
{"formula": "SrCuScS3", "space_group": "Cmcm", "property": "effective masses", "method": {"name": "r²SCAN without spin–orbit coupling or phonons, as the bare bands' conductivity masses, averaged over each edge's carriers at 300 K", "program": "The DFT code and BoltzTraP2 26.3.1", "known_error": "In our tests against HSE06 with spin–orbit coupling, r²SCAN's mean masses were 8% off for the electrons of 12 semiconductors and 13% off for the holes of nine, which were mostly too light."}, "notes": ["A carrier's mass is the harmonic mean over directions.", "The distance to the next band is the least at one k-point, among the states within 0.1 eV of the edge.", "Coordinates of k are in the reciprocal axes of the conventional cell.", "The remaining notes are on the crystal's structure and ground state.", "r²SCAN puts Cu's and Ag's filled d levels too high, so such a compound's gap is typically 0.6 to 1.1 eV too narrow, and can close."], "values": {"electron_mass_mₑ": 0.8, "electron_masses_by_direction_mₑ": {"along a": 0.47, "along b": 1.2, "along c": 1.4}, "electron_density_of_states_mass_mₑ": 0.87, "effective_density_of_conduction_states_at_300_K_per_cm3": 2e+19, "conduction_bottom_at": "zone-boundary point k = (0, 1, 0)", "distance_to_the_next_conduction_band_eV": 0.23, "hole_mass_mₑ": 0.83, "hole_masses_by_direction_mₑ": {"along a": 0.42, "along c": 1.2, "along b": 2.4}, "hole_density_of_states_mass_mₑ": 0.98, "effective_density_of_valence_states_at_300_K_per_cm3": 2.4e+19, "valence_top_at": "Γ", "distance_to_the_next_valence_band_eV": 0.05}, "structure": {"cell": {"a": 3.827, "b": 12.906, "c": 9.744}, "sites": [["Sr", "4c", 0, 0.2522, 0.25], ["Cu", "4c", 0, 0.5292, 0.25], ["Sc", "4a", 0, 0, 0], ["S", "4c", 0, 0.9275, 0.25], ["S", "8f", 0, 0.3679, 0.5587]], "relaxed_in": "r²SCAN", "starting_structure": "a calculated one, made by putting other elements into a structure from the Materials Project or the Crystallography Open Database and relaxing it with the learned potential PET-OMat"}, "ground_state": {"method": "r²SCAN", "program": "dft", "energy_above_hull_meV_per_atom": 0, "magnetic_order": "none"}, "run_times": {"this_property": ["r²SCAN single point with band energies (12 atoms, 48 k-points, bands at 66 k-points): 17 s on 4 vCPUs (AMD EPYC).", "r²SCAN single point with band energies, 4 runs (12 atoms, 48 k-points): from 10 s (bands at 247 k-points) to 15 s (bands at 320 k-points) on 16 vCPUs (AMD EPYC), summing to 54 s.", "BoltzTraP2, band interpolation and Boltzmann transport (12 atoms, 6 bands, 419 irreducible k-points): 6 s on 4 vCPUs (AMD EPYC).", "Together these used 16 vCPU-minutes."]}}